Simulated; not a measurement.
{"formula": "Ba4ZnSi3", "space_group": "Pmm2", "property": "optical response and colour of a metal", "method": {"name": "r²SCAN", "program": "dft", "known_error": "In our tests on 21 metals, its reflectance near 633 nm missed the measured one by 4 percentage points in the median, but by 19 to 28 in copper, TiN and AuAl₂, and in an earlier test by 38 in VN."}, "notes": ["The spectrum is that of independent particles, without local fields or spin–orbit coupling. The free electrons' damping isn't calculated, but taken as 0.1 eV. The transitions between bands are smeared by 0.1 eV, and their lifetimes, which would smooth peaks and dips, are left out.", "A reflectance is a flat surface's at normal incidence, and the colour is that of its mirror reflection in daylight. They and ε are means over polarisations. The film is free-standing and has that mean ε, and the sunlight is AM1.5G. The sphere is far smaller than the wavelength, and a value for a range is a mean over photon energy. The dip is the lowest clear local minimum from 390 to 750 nm, and its place is only rough."], "caution": "Some of these results are doubtful; see the notes after them.", "structure": {"cell": {"a": 4.288, "b": 4.946, "c": 12.438}, "sites": [["Ba", "1a", 0, 0, 0], ["Ba", "1b", 0, 0.5, 0.4805], ["Ba", "1c", 0.5, 0, 0.2699], ["Ba", "1d", 0.5, 0.5, 0.7687], ["Zn", "1a", 0, 0, 0.6731], ["Si", "1b", 0, 0.5, 0.1888], ["Si", "1c", 0.5, 0, 0.5668], ["Si", "1d", 0.5, 0.5, 0.0788]], "relaxed_in": "r²SCAN", "starting_structure": "a calculated one from the Alexandria database"}, "values": {"unscreened_plasma_energy_of_free_electrons_eV": null, "polarisation_of_plasmon_and_onset": "none, as they are those of the mean ε", "lowest_plasmon_eV": null, "interband_onset_eV": null, "reflectance_percent": {"450 nm": 42, "550 nm": 38, "633 nm": 40, "650 nm": 40}, "permittivity_at_633_nm": {"ε1": 5.6, "ε2": 12}, "dip_in_reflectance": {"wavelength_nm": 560, "reflectance_percent": 38}, "interband_ε2": {"0.5 eV": 25, "0.75 eV": 19, "1 eV": 15, "1.25 eV": 15, "1.5 eV": 13, "2 eV": 12, "3 eV": 11, "5 eV": 5.6}, "colour_CIELAB": {"L*": 68, "a*": 2, "b*": -3, "C*": 4}, "sunlight_absorbed_by_an_opaque_piece_percent": 58, "daylight_through_a_10_nm_film_percent": 37, "width_of_hyperbolic_range_eV": 0.0, "absorption_of_a_small_sphere_in_water_um2_per_um3": {"400 to 700 nm": 16, "700 to 1350 nm": 6.3}, "mean_interband_ε2_from_800_to_2500_nm": 17}, "ground_state": {"method": "r²SCAN", "program": "dft", "energy_above_hull_meV_per_atom": 50, "magnetic_order": "none"}, "notes_on_the_results": {"notes": ["In this method it is a semimetal, whose few free carriers depend on how the Fermi level is smeared. Their plasma energy comes out about 1.5 eV (2.1 along a, 1.2 along b and 0.5 along c), which is too rough to count as a value, and the plasmon gets none either.", "Up to 8 eV, the mean ε₂ of the transitions between bands has a local peak of 25 at 0.6 eV. It is already over 1 at 0.3 eV, the lowest energy that is looked at, so no onset is given.", "At 633 nm, depending on the polarisation, it reflects 42% along a, 38% along b and 41% along c, a contrast of 4 points.", "The absorption of a small sphere of it in water has no strong, clear peak between 0.5 and 5 eV, but rises to 92 μm² per μm³ by 5 eV. The sphere's plasmon needs ε₁ near −3.5 and a small ε₂.", "From 3.08 eV to 4.51 eV, ε₁ is negative for one polarisation and positive for another. But to count as hyperbolic it has to be larger in size than ε₂ in both, and no such range is 0.05 eV wide. Within that stretch it comes nearest at 3.96 eV, where ε is −3.2 + 6.9i along a, 2.0 + 7.6i along b and −0.87 + 11i along c."]}, "run_times": {"this_property": ["r²SCAN single point with independent-particle optics (8 atoms, 240 k-points, 120-point k-mesh for the optics, 124 bands, k·p interpolation between the k-points): 2.0 min on 4 vCPUs (AMD EPYC)."]}}